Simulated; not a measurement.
{"formula": "LiGd2AsS2", "space_group": "Immm", "property": "magnetic ground state among collinear orders", "method": {"name": "r²SCAN", "program": "dft", "known_error": "On compounds whose moments are Gd's in our tests, it told rightly whether a magnet has a net moment or is an antiferromagnet in 74 of 88, and gave a net moment to 14 of the 68 antiferromagnets. Its competing phases and elements may have used any of our builds. Put on one zero, their energies agreed within 0.13 meV per atom in nine of ten, but about one magnetic run in fifty ended in another state."}, "notes": ["The moments are spins alone, and a site's is that within a sphere whose radius is about 0.4 of its atom's shortest bond."], "caution": "Some of these results are doubtful; see the notes after them.", "values": {"magnetic_order": "antiferromagnetic", "kind_of_order_is_decided_in_this_method": true, "net_moment_μB_per_formula_unit": 0.0, "site_moments_μB": {"Gd": [6.98, -6.98]}, "list_of_orders": [{"order": "the ground state's order (spins opposed in none of the Gd–Gd pairs at 4.02 Å, 2/3 at 4.09 Å and all at 5.52 Å)", "energy_meV_per_magnetic_atom": -6.7}, {"order": "spins opposed in all of the Gd–Gd pairs at 4.02 Å, 1/3 at 4.09 Å and all at 5.52 Å", "energy_meV_per_magnetic_atom": -6.2}, {"order": "spins opposed in all of the Gd–Gd pairs at 4.02 Å, 2/3 at 4.09 Å and none at 5.52 Å", "energy_meV_per_magnetic_atom": -5.3}, {"order": "spins opposed in none of the Gd–Gd pairs at 4.02 Å, 2/3 at 4.09 Å and none at 5.52 Å", "energy_meV_per_magnetic_atom": -4.9}, {"order": "parallel spins", "energy_meV_per_magnetic_atom": 0}]}, "structure": {"cell": {"a": 4.08, "b": 5.518, "c": 12.508}, "sites": [["Li", "2a", 0, 0, 0], ["Gd", "4i", 0, 0, 0.3392], ["As", "2d", 0.5, 0, 0.5], ["S", "4j", 0.5, 0, 0.1828]], "relaxed_in": "r²SCAN", "starting_structure": "a calculated one, made by putting other elements into a structure from the Materials Project or the Crystallography Open Database and relaxing it with the learned potential PET-OMat"}, "ground_state": {"method": "r²SCAN", "program": "dft", "energy_above_hull_meV_per_atom": 48}, "notes_on_the_results": {"notes": ["By their coarse meshes of k-points, the list's energies can be several meV off.", "Spins are parallel out to 4.02 Å, and opposed in 2/3 of the Gd–Gd pairs at 4.09 Å and in all at 5.52 Å. The spins form alternating (110) layers, 3.3 Å apart. The pairs that S bridges at over 140° are Gd–S–Gd at 5.52 Å (169°), all opposed.", "This is the lowest state found from ten collinear starts. The list's distances and energies, per Gd, are from rougher runs with fewer k-points, on the structure relaxed from parallel spins. With the full k-points, and relaxed only where that promised a gain, this state lies 6.6 meV per Gd below parallel spins. Relaxing this order promised next to no gain, so its structure is the one to which the parallel start relaxed. The list leaves out further states, from −3.4 up.", "At its size, the gap in r²SCAN is typically 20 to 40% too narrow, by our tests, and can be under half the real one."]}}